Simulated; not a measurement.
{"material": "amorphous SiO₂/largely crystalline HfO₂ with an oxide layer of Ga", "family": "dipole layers between amorphous silica and largely crystalline hafnia", "design": {"dopant": "Ga", "codopant": null, "share": 50}, "added_cations_1e14_per_cm2": {"Ga": 7.26}, "method": "Learned potentials made this structure. NEP89 quenched the two films, and PET-MAD relaxed them, and then, with every mass set to 25 u, melted the middle of the stack at 5000 K, held it at 3200 K for 4.5 ps, cooled it to 1400 K in 9 ps and then to 100 K, and relaxed it. r²SCAN at 500 eV (PAW, Γ point, dipole correction) then relaxed it for up to 12 steps, towards 0.12 eV/Å. Atoms tagged 0 stayed where the potentials put them, and those tagged 2 moved as one body. The undoped stacks' and crystalline oxides' values were calculated beforehand in the DFT code, with the same PAW files. A threshold shift is the vacuum step of a blank, which is the same stack with a layer of HfO₂, less this stack's.", "check_against_measurements": "This method missed its check: for six elements, differences between mean shifts were 0.32 V off, where 0.25 was allowed and predicting no change gives 0.44. That supports a large change's direction, and not its size. The other quantities are unchecked. No measured shift was compared for Ga.", "limits": "There is no silicon channel, gate metal or fixed charge, and the layer was put at the interface by hand. The potentials have no explicit long-range electrostatics. PET-MAD's energies favour large dipoles more than r²SCAN's do, so it probably exaggerates differences between layers. The slab's free faces can set its gap. The melt's height is fixed by an assumed volume for each oxide, which the added thickness mostly repeats.", "note": "This is one small glass. Its step scatters from glass to glass by 0.6 to 1.2 V, depending on the layer, so only the mean of many is a prediction. A state's shares are as the DFT code divides it among the atoms, and another division would give other shares.", "zero_of_the_shifts": "The blank only adds HfO₂ to HfO₂, which should shift nothing, yet its vacuum step lies 0.26 ± 0.05 V from that of the stack with no layer, for an unknown cause. So the zero of these shifts is unsure by about that much, and those from the blank were mostly more negative than the measured ones.", "threshold_shift_of_all_cells_V": {"mean": 0.137, "standard_error": 0.067, "cells": 128, "mean_from_the_stack_with_no_layer": 0.402}, "r2SCAN": {"vacuum_step_hafnia_less_silica_eV": -2.221, "slab_gap_eV": 3.884, "highest_filled_state_shares": {"O": 0.95, "Si": 0.0, "Hf": 0.01, "Ga": 0.04}, "lowest_empty_state_shares": {"O": 0.44, "Si": 0.0, "Hf": 0.5, "Ga": 0.05}, "threshold_shift_V": 1.473, "largest_force_left_eV_per_angstrom": 0.257, "dopants": {"Ga": {"effective_coordination_number": 4.09, "oxygen_bond_angstrom": 1.875, "share_of_its_oxygens_on_Si": 0.33, "share_of_its_oxygens_on_Hf": 0.74}}, "Si_O_Si_bridges": 43, "oxygens_on_one_Si": 10, "O_O_bonds": 0}, "structure_from_the_learned_potentials": {"cell_angstrom": [10.5, 10.5, 28.0], "elements": "O Si Si O Si Si O O O O O O O O Si Si O Si O O Si O Si O O O O O O O O O Si Si Si Si O Si O O O O O O O O O Si Si Si O O Si O Si Si Si O O Si O Si O O O O O O O O Si O O O O Hf O Hf Hf O O Hf O O Hf O O O O O O O O O Hf O O O O Hf Hf O Hf Hf Hf O O Hf O Hf O O Hf Hf Hf O Hf O Hf Hf O Hf O O O O O O O O O O O O Hf O O Hf O O Hf Hf O O O O O Ga O Ga Ga Ga O Ga O O O Ga O Ga O O Ga O", "tags": "00111101010010011110101010000111100000111001111110000100010111100000100121211221211121122222111212121221122221222221121211111112212111122221121211111111111111111111", "positions_angstrom": [[3.792, 8.636, 7.592], [7.759, 6.128, 5.859], [9.73, 0.916, 9.205], [4.998, 9.674, 12.123], [0.009, 8.688, 8.819], [1.592, 10.285, 10.667], [2.529, 9.743, 5.662], [4.233, 4.99, 9.765], [0.84, 8.974, 7.466], [9.745, 7.294, 8.965], [9.82, 1.981, 7.994], [0.315, 0.647, 5.974], [1.046, 8.879, 10.059], [5.934, 2.507, 5.568], [5.158, 8.145, 8.333], [5.712, 0.619, 12.03], [8.365, 3.24, 11.684], [3.14, 1.391, 8.943], [5.001, 1.394, 13.287], [5.305, 6.587, 7.951], [3.01, 5.927, 12.638], [7.894, 6.068, 7.47], [0.252, 6.31, 14.072], [7.062, 10.428, 5.522], [6.619, 3.222, 9.624], [6.581, 5.103, 5.41], [7.075, 1.338, 7.72], [5.059, 8.904, 5.285], [7.426, 7.683, 5.45], [5.11, 8.27, 9.932], [3.036, 0.282, 10.128], [5.866, 0.949, 10.44], [7.546, 4.181, 10.613], [0.003, 4.905, 5.997], [1.467, 10.311, 6.747], [2.9, 5.617, 5.792], [6.392, 8.9, 7.59], [5.436, 4.038, 5.876], [9.9, 2.142, 15.276], [0.376, 7.415, 15.356], [8.531, 1.208, 10.228], [0.161, 3.307, 5.844], [8.515, 2.015, 5.671], [6.888, 5.208, 11.668], [3.948, 7.153, 12.083], [0.551, 0.952, 10.153], [2.703, 2.896, 9.432], [8.525, 1.652, 11.765], [6.093, 1.755, 9.021], [7.073, 1.446, 6.102], [10.377, 5.223, 7.596], [4.625, 1.343, 8.3], [3.629, 8.592, 5.956], [8.644, 4.963, 9.682], [6.535, 8.962, 5.951], [9.963, 1.967, 6.374], [4.356, 5.309, 8.215], [2.402, 4.942, 11.457], [9.2, 5.596, 5.276], [3.308, 3.917, 10.565], [4.048, 2.972, 11.612], [5.154, 8.156, 11.562], [9.426, 9.895, 8.76], [1.372, 5.433, 5.324], [4.016, 4.548, 5.204], [2.956, 5.472, 7.417], [5.168, 4.098, 7.491], [2.117, 0.875, 7.821], [9.754, 1.387, 12.801], [3.246, 7.139, 5.384], [9.157, 5.873, 8.449], [7.312, 0.853, 12.525], [4.047, 7.375, 22.796], [6.161, 3.643, 16.944], [0.549, 10.189, 22.75], [5.908, 10.041, 18.584], [4.049, 9.48, 19.107], [0.549, 3.569, 21.261], [4.049, 8.821, 21.273], [1.796, 3.79, 16.764], [5.801, 4.984, 20.779], [2.236, 4.543, 18.503], [7.369, 6.066, 18.634], [7.676, 8.979, 19.13], [4.048, 3.568, 21.263], [7.463, 3.605, 19.175], [9.752, 6.521, 17.917], [5.8, 10.234, 20.789], [0.548, 4.934, 22.736], [7.546, 10.188, 22.75], [7.551, 4.935, 22.736], [2.299, 4.983, 20.78], [5.01, 5.861, 16.953], [6.017, 8.506, 17.178], [1.367, 1.993, 16.146], [7.546, 2.131, 22.791], [7.261, 1.49, 15.475], [7.546, 7.375, 22.794], [4.451, 9.856, 15.251], [5.797, 6.23, 22.366], [7.881, 7.611, 17.517], [4.046, 2.129, 22.794], [0.549, 8.822, 21.276], [7.369, 6.364, 13.259], [5.233, 1.141, 15.431], [2.299, 2.454, 20.978], [9.299, 7.708, 20.984], [7.548, 8.822, 21.274], [9.297, 10.234, 20.794], [5.796, 4.778, 18.555], [5.797, 7.708, 20.983], [2.298, 10.235, 20.791], [9.298, 6.229, 22.366], [9.297, 0.987, 22.375], [2.298, 6.23, 22.366], [2.147, 6.43, 18.179], [9.145, 4.778, 18.675], [0.548, 2.131, 22.79], [9.469, 10.322, 18.637], [5.798, 0.983, 22.372], [0.443, 3.906, 19.162], [0.898, 7.658, 17.397], [1.627, 6.502, 13.269], [2.078, 9.233, 17.102], [0.437, 1.007, 18.0], [4.048, 3.881, 19.112], [9.383, 6.852, 13.346], [9.297, 2.456, 20.98], [4.052, 10.187, 22.747], [7.859, 0.922, 18.35], [4.049, 4.934, 22.736], [8.822, 3.685, 17.02], [5.734, 6.627, 14.532], [2.886, 1.248, 17.214], [5.461, 4.73, 15.289], [9.299, 4.983, 20.778], [5.796, 2.455, 20.979], [7.547, 3.57, 21.261], [2.299, 7.709, 20.983], [0.61, 8.994, 19.133], [2.281, 10.466, 18.584], [2.298, 0.985, 22.373], [9.43, 9.017, 17.044], [0.548, 7.375, 22.795], [3.842, 4.915, 13.664], [2.003, 2.35, 14.042], [5.535, 1.032, 17.418], [1.017, 0.93, 13.36], [7.986, 7.192, 15.593], [7.432, 2.34, 17.296], [9.289, 8.379, 15.097], [8.721, 0.926, 14.49], [6.604, 7.758, 12.131], [4.883, 7.645, 15.91], [4.429, 2.961, 15.136], [8.921, 9.729, 14.092], [1.663, 10.203, 12.251], [3.648, 2.957, 13.388], [3.124, 7.573, 15.468], [9.07, 3.89, 15.195], [10.484, 4.835, 14.623], [1.324, 0.055, 14.993], [2.68, 9.336, 15.29], [7.401, 4.519, 14.532]]}, "structure_after_r2SCAN": {"cell_angstrom": [10.5, 10.5, 28.0], "elements": "O Si Si O Si Si O O O O O O O O Si Si O Si O O Si O Si O O O O O O O O O Si Si Si Si O Si O O O O O O O O O Si Si Si O O Si O Si Si Si O O Si O Si O O O O O O O O Si O O O O Hf O Hf Hf O O Hf O O Hf O O O O O O O O O Hf O O O O Hf Hf O Hf Hf Hf O O Hf O Hf O O Hf Hf Hf O Hf O Hf Hf O Hf O O O O O O O O O O O O Hf O O Hf O O Hf Hf O O O O O Ga O Ga Ga Ga O Ga O O O Ga O Ga O O Ga O", "tags": "00111101010010011110101010000111100000111001111110000100010111100000100121211221211121122222111212121221122221222221121211111112212111122221121211111111111111111111", "positions_angstrom": [[3.792, 8.636, 7.592], [7.759, 6.128, 5.859], [9.667, 0.9, 9.19], [4.884, 9.705, 12.131], [-0.002, 8.683, 8.802], [1.563, 10.291, 10.643], [2.529, 9.743, 5.662], [4.238, 4.974, 9.763], [0.84, 8.974, 7.466], [9.734, 7.293, 8.972], [9.82, 1.981, 7.994], [0.315, 0.647, 5.974], [1.046, 8.885, 10.028], [5.934, 2.507, 5.568], [5.158, 8.145, 8.333], [5.485, 0.701, 12.055], [8.418, 3.205, 11.621], [3.131, 1.425, 8.918], [4.704, 1.427, 13.296], [5.305, 6.587, 7.951], [2.78, 5.998, 12.485], [7.894, 6.068, 7.47], [0.0, 6.314, 13.911], [7.062, 10.428, 5.522], [6.628, 3.214, 9.604], [6.581, 5.103, 5.41], [7.075, 1.338, 7.72], [5.059, 8.904, 5.285], [7.426, 7.683, 5.45], [5.035, 8.34, 9.909], [2.989, 0.36, 10.14], [5.749, 1.021, 10.477], [7.564, 4.166, 10.577], [0.003, 4.905, 5.997], [1.467, 10.311, 6.747], [2.9, 5.617, 5.792], [6.392, 8.9, 7.59], [5.436, 4.038, 5.876], [9.441, 2.081, 15.022], [0.144, 7.409, 15.208], [8.387, 1.142, 10.15], [0.161, 3.307, 5.844], [8.515, 2.015, 5.671], [6.867, 5.166, 11.613], [3.721, 7.238, 11.97], [0.46, 0.935, 10.187], [2.653, 2.946, 9.302], [8.389, 1.609, 11.68], [6.082, 1.754, 9.02], [7.073, 1.446, 6.102], [10.377, 5.223, 7.596], [4.625, 1.343, 8.3], [3.629, 8.592, 5.956], [8.67, 4.949, 9.674], [6.535, 8.962, 5.951], [9.963, 1.967, 6.374], [4.356, 5.309, 8.215], [2.236, 5.034, 11.251], [9.2, 5.596, 5.276], [3.181, 3.964, 10.47], [3.784, 2.977, 11.568], [4.988, 8.2, 11.524], [9.406, 9.88, 8.732], [1.372, 5.433, 5.324], [4.016, 4.548, 5.204], [2.956, 5.472, 7.417], [5.168, 4.098, 7.491], [2.117, 0.875, 7.821], [9.52, 1.034, 12.661], [3.246, 7.139, 5.384], [9.157, 5.873, 8.449], [7.09, 1.047, 12.551], [3.734, 7.313, 22.6], [5.825, 3.618, 16.772], [0.236, 10.127, 22.555], [5.625, 9.97, 18.409], [3.761, 9.382, 18.907], [0.236, 3.507, 21.065], [3.736, 8.759, 21.078], [1.409, 3.64, 16.605], [5.488, 4.922, 20.584], [1.906, 4.444, 18.308], [7.042, 6.001, 18.416], [7.384, 8.906, 18.94], [3.735, 3.506, 21.067], [7.145, 3.527, 18.984], [9.409, 6.454, 17.758], [5.488, 10.172, 20.594], [0.235, 4.873, 22.54], [7.233, 10.126, 22.554], [7.238, 4.874, 22.54], [1.986, 4.921, 20.584], [4.608, 5.789, 16.866], [5.76, 8.534, 16.901], [0.931, 1.889, 15.948], [7.233, 2.069, 22.596], [6.738, 1.475, 15.429], [7.233, 7.314, 22.599], [4.092, 9.866, 15.111], [5.485, 6.169, 22.17], [7.557, 7.536, 17.29], [3.734, 2.067, 22.598], [0.236, 8.76, 21.08], [7.19, 6.35, 13.211], [4.679, 1.232, 15.507], [1.986, 2.392, 20.783], [8.986, 7.646, 20.788], [7.235, 8.76, 21.079], [8.984, 10.173, 20.598], [5.434, 4.738, 18.362], [5.485, 7.646, 20.787], [1.985, 10.173, 20.596], [8.985, 6.167, 22.17], [8.984, 0.925, 22.179], [1.985, 6.168, 22.17], [1.769, 6.313, 17.937], [8.811, 4.707, 18.483], [0.235, 2.069, 22.595], [9.164, 10.258, 18.444], [5.485, 0.921, 22.177], [0.117, 3.834, 18.982], [0.516, 7.6, 17.278], [1.342, 6.483, 13.07], [1.846, 9.055, 16.889], [0.186, 0.901, 17.771], [3.708, 3.781, 18.934], [9.186, 7.007, 13.198], [8.984, 2.394, 20.785], [3.739, 10.125, 22.552], [7.59, 0.861, 18.135], [3.736, 4.872, 22.54], [8.511, 3.631, 16.832], [5.507, 6.678, 14.404], [2.615, 1.096, 16.804], [5.08, 4.807, 15.181], [8.986, 4.921, 20.583], [5.484, 2.393, 20.784], [7.234, 3.508, 21.066], [1.986, 7.647, 20.788], [0.342, 8.955, 18.942], [2.033, 10.35, 18.306], [1.985, 0.924, 22.178], [9.137, 8.938, 16.891], [0.235, 7.313, 22.599], [3.567, 4.968, 13.514], [1.684, 2.25, 13.925], [5.161, 1.068, 17.467], [0.745, 0.821, 13.21], [7.811, 7.032, 15.411], [7.082, 2.313, 17.147], [9.027, 8.343, 14.865], [8.14, 0.885, 14.345], [6.402, 7.71, 12.085], [4.647, 7.98, 15.429], [3.988, 3.071, 15.074], [8.089, 9.635, 14.222], [1.652, 10.146, 12.228], [3.326, 2.972, 13.313], [2.937, 7.57, 14.982], [8.706, 3.864, 15.001], [10.114, 4.851, 14.425], [0.851, -0.092, 14.839], [2.277, 9.253, 15.038], [7.045, 4.507, 14.395]]}, "run_times": ["melt and quench of 2 cells with the learned potential PET-MAD, 64 runs (164 atoms): 2,658 to 6,344 s each on 4 vCPUs (AMD EPYC, Intel Xeon).", "r²SCAN relaxation, 128 runs (164 atoms): 89 to 1,094 s each on 16 vCPUs (AMD EPYC, Intel Xeon).", "HSE06 single point, 4 runs (164 atoms): 358 to 728 s each on 16 vCPUs (AMD EPYC, Intel Xeon)."]}